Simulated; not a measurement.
{"material": "amorphous Ge₃₄Ga₂₄Se₄₂", "nominal_atomic_percent": {"Ga": 24.0, "Ge": 34.0, "Se": 42.0}, "how_its_cells_were_made": "A learned potential (a NEP) cooled 6 melts of about 100 atoms (starting temperature 1200 K) at 0.7 K/ps, under 0.3 GPa, and another, PET-MAD, annealed them. VASP, in r²SCAN+rVV10 without spin, then relaxed each glass's atoms and volume at 0 K. The melts were cooled under a load, which was chosen to bring six trial glasses near their measured densities. So fast a quench leaves more disorder than a real glass has, and the composition may really crystallise or unmix.", "cell": "Number 3 of 6. One cell's values scatter about the glass's.", "atoms_in_the_cell": {"Ga": 24, "Ge": 34, "Se": 42}, "structure": {"method": "A learned potential's quench, last relaxed in r²SCAN+rVV10 by our DFT code.", "cubic_cell_side_angstrom": 13.633, "positions_angstrom": {"Ga": [[8.09, 0.57, 8.72], [5.25, 6.8, 8.14], [1.29, 9.64, 3.23], [13.34, 4.32, 13.22], [11.27, 12.56, 7.66], [2.5, 8.89, 10.59], [13.07, 11.88, 0.6], [8.52, 11.33, 3.0], [2.24, 1.66, 6.41], [4.65, 6.51, 12.1], [2.09, 1.27, 11.14], [4.22, 2.45, 3.1], [9.15, 4.08, 9.65], [6.68, 5.37, 0.75], [8.76, 5.72, 3.94], [3.45, 8.58, 6.34], [3.33, 12.09, 7.97], [11.94, 11.47, 4.68], [5.93, 3.36, 6.5], [0.5, 2.05, 2.66], [6.1, 10.04, 10.89], [4.97, 12.01, 4.9], [7.5, 11.98, 0.15], [11.93, 8.89, 7.98]], "Ge": [[12.03, 0.39, 13.44], [8.3, 0.98, 4.72], [9.79, 2.87, 0.72], [12.26, 5.71, 5.76], [0.85, 5.71, 11.52], [11.62, 1.9, 10.05], [8.39, 0.21, 11.13], [3.62, 13.16, 0.76], [3.53, 2.82, 12.45], [10.76, 5.53, 10.77], [5.57, 4.42, 8.71], [10.39, 6.43, 1.23], [10.12, 7.92, 11.22], [11.95, 3.15, 6.17], [5.0, 12.25, 10.98], [6.65, 2.05, 3.02], [12.94, 5.34, 9.67], [9.91, 6.57, 5.95], [6.35, 13.61, 12.44], [5.92, 2.36, 12.57], [6.93, 3.75, 10.73], [3.35, 3.77, 1.13], [3.1, 4.87, 11.17], [10.11, 1.67, 12.15], [0.75, 6.47, 4.42], [11.45, 8.62, 1.86], [9.9, 11.81, 10.85], [13.11, 3.22, 8.51], [10.88, 4.71, 13.09], [8.81, 7.74, 9.07], [1.71, 2.15, 8.81], [4.51, 11.46, 2.52], [2.59, 12.51, 11.46], [7.31, 3.08, 0.84]], "Se": [[6.86, 4.22, 4.34], [9.69, 8.78, 6.98], [0.53, 2.72, 5.01], [7.04, 5.99, 11.91], [0.95, 7.97, 12.17], [3.07, 4.24, 8.81], [11.7, 10.0, 13.61], [12.01, 1.23, 2.12], [4.66, 0.06, 9.13], [6.59, 10.35, 1.79], [11.82, 9.41, 10.24], [8.4, 5.66, 7.79], [9.83, 2.23, 8.22], [0.99, 4.27, 1.69], [4.29, 6.08, 0.93], [8.08, 7.06, 1.94], [4.37, 8.93, 12.18], [3.73, 3.34, 5.4], [0.13, 11.75, 3.04], [10.85, 4.9, 3.07], [1.85, 11.47, 13.55], [0.06, 7.74, 2.29], [6.63, 8.74, 8.88], [1.72, 11.07, 9.63], [2.54, 0.67, 2.74], [11.22, 13.58, 5.48], [1.21, 8.79, 5.51], [13.24, 6.85, 7.79], [2.62, 12.98, 5.85], [0.0, 1.97, 12.33], [9.3, 12.9, 1.42], [8.13, 10.23, 12.15], [12.86, 10.84, 6.89], [4.83, 10.53, 6.86], [3.5, 9.31, 2.51], [6.62, 1.05, 6.66], [2.96, 7.62, 8.6], [7.58, 12.18, 5.02], [12.42, 13.29, 9.65], [10.35, 9.76, 3.81], [9.04, 11.86, 8.4], [5.06, 6.97, 5.75]]}}, "density": {"method": "The volume that VASP's r²SCAN+rVV10 gave after the learned potential's quench.", "known_error": "It was about 4% under the measured density in 32 chalcogenide glasses and films.", "g_per_cm3": 4.89}, "thermal_conductivity": {"method": "Calculated by the harmonic theory of Allen and Feldman, in r²SCAN+rVV10 without spin, by our plane-wave PAW DFT code. That relaxed the cell's atoms again at its volume, to 0.003 eV/Å, and found its force constants by perturbation theory, at 420 eV and Γ. They were interpolated to 4×4×4 wavevectors. The long-ranged forces of the Born charges are left out in this cell, where the filled and empty levels at that k-point, which may be a defect's, lie within 0.5 eV, and the levels there are smeared by 0.05 eV. A mode's diffusivity sums its couplings to the others by the heat flux, and we gave that sum's delta function a Gaussian's standard deviation of 0.52 meV, which is four spacings of the lower half of the modes. The modes have Bose–Einstein statistics, and the structure is frozen at every temperature. Anharmonicity, the long free paths of sound waves, any electrons' heat and a film's interfaces are left out.", "known_error": "It usually reads low, and it failed its check on changes. For about 35 chalcogenide glasses and films at room temperature, it gave a median of about 0.75 of the measured value, and 0.6 to 1.15 for eight in ten. Most bulk selenides read about 0.7, as did Ge₂Sb₂Te₅, the best-measured film, while one laboratory's films and two Te-rich glasses mostly read high. It followed the changes among bulk Ge–Ga–Se glasses, but among like tellurides it did worse than assuming none. Other temperatures are unchecked, and many such glasses soften or crystallise below 600 K.", "at_300_k_w_per_m_k": 0.261, "along_x_y_and_z_at_300_k_w_per_m_k": [0.279, 0.242, 0.264], "by_temperature_w_per_m_k": {"100 K": 0.222, "150 K": 0.244, "200 K": 0.254, "250 K": 0.259, "300 K": 0.261, "400 K": 0.264, "500 K": 0.266, "600 K": 0.266}}, "run_times": ["r²SCAN+rVV10 relaxation, perturbation theory and Allen–Feldman sums in our DFT code (100 atoms): 2,942 s on 16 vCPUs (AMD EPYC)."]}